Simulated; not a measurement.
{"formula": "Au3NbTe4", "space_group": "P-43m", "property": "Seebeck coefficient against doping and temperature", "of": {"carriers": "holes"}, "method": {"name": "Boltzmann equation at a constant relaxation time, on r²SCAN's bands with spin–orbit coupling and without rVV10", "program": "The DFT code and BoltzTraP2 26.3.1", "known_error": "In our only tests with gaps over 1 eV in r²SCAN, on three oxides and TiCoSb, whose gaps reach 2.2 eV, it fell short of all 14 measured coefficients, typically by a third."}, "notes": ["BoltzTraP2 interpolated the bands from 126 k-points that symmetry leaves distinct, and misses further points near the edges by about 3 meV.", "Each mass is that of one parabolic band with as many holes and the same conductivity or Seebeck coefficient. Those are of the holes alone, and count the undoped crystal's own among them.", "While one sign of carrier conducts, the coefficient depends on how the relaxation time changes with energy, and not on its length. The second set of values has scattering in proportion to the density of states, which in doped crystals missed measurements by more, nearly always falling short, and sometimes had the wrong sign.", "Doping only moves the Fermi level in the static crystal's bands, which is crude at 10²¹ per cm³. Phonon drag and polarons are left out, and whether the crystal can be so doped or so heated isn't calculated.", "The remaining notes are on the crystal's structure and ground state.", "Without spin–orbit coupling, a narrow gap in r²SCAN+rVV10 of a compound of Sb, Te, Hg or Tl can be too wide as well as too narrow."], "caution": "Some of these results are doubtful; see the notes after them.", "structure": {"cell": {"a": 6.209}, "sites": [["Au", "3c", 0, 0.5, 0.5], ["Nb", "1b", 0.5, 0.5, 0.5], ["Te", "4e", 0.2462, 0.2462, 0.2462]], "relaxed_in": "r²SCAN+rVV10", "starting_structure": "a calculated one from the Alexandria database"}, "values": {"net_doping_per_cm3": [1e+18, 1e+19, 1e+20, 1e+21], "seebeck_coefficient_microvolt_per_K": {"300 K": [410, 220, 83, 53], "600 K": [524, 330, 165, 96], "900 K": [580, 421, 244, 130]}, "seebeck_coefficient_with_scattering_by_density_of_states_microvolt_per_K": {"300 K": [349, 162, 36, -28], "600 K": [443, 249, 80, -28], "900 K": [502, 314, 130, -4]}, "conductivity_over_relaxation_time_1e18_per_ohm_m_s": {"300 K": [0.079, 0.77, 6.4, 38], "600 K": [0.066, 0.65, 5.7, 35], "900 K": [0.057, 0.51, 4.6, 31]}, "undoped_seebeck_coefficient_microvolt_per_K": {"600 K": 582, "900 K": 425}, "undoped_seebeck_coefficient_with_scattering_by_density_of_states_microvolt_per_K": {"600 K": 898, "900 K": 593}, "undoped_conductivity_over_relaxation_time_1e18_per_ohm_m_s": {"600 K": 0.00033, "900 K": 0.02}, "undoped_carriers_of_each_sign_per_cm3": {"600 K": 4100000000000000.0, "900 K": 3.2e+17}, "fermi_level_below_the_valence_band_top_eV": {"300 K": [-0.06, 0.01, 0.12, 0.35], "600 K": [-0.18, -0.06, 0.09, 0.32], "900 K": [-0.34, -0.16, 0.03, 0.28]}, "conductivity_mass_in_electron_masses": {"300 K": [0.36, 0.37, 0.44, 0.74], "600 K": [0.43, 0.43, 0.49, 0.8], "900 K": [0.55, 0.56, 0.61, 0.91]}, "seebeck_mass_in_electron_masses": {"300 K": [0.52, 0.53, 0.63, 1.8], "600 K": [0.64, 0.65, 0.76, 1.7], "900 K": [0.87, 0.89, 1.0, 1.7]}, "highest_power_factor_over_relaxation_time_1e10_W_per_m_K2_s": {"300 K": 11, "600 K": 32, "900 K": 53}, "doping_at_that_power_factor_per_cm3": {"300 K": 1e+21, "600 K": 1e+21, "900 K": 1e+21}, "seebeck_coefficient_at_that_power_factor_microvolt_per_K": {"300 K": 53, "600 K": 96, "900 K": 130}, "with_a_coefficient_of_at_least_100_microvolt_per_K": {"highest_power_factor_over_relaxation_time_1e10_W_per_m_K2_s": {"300 K": 4.5, "600 K": 30}, "doping_at_that_power_factor_per_cm3": {"300 K": 5e+19, "600 K": 8e+20}, "seebeck_coefficient_at_that_power_factor_microvolt_per_K": {"300 K": 118, "600 K": 100}}, "gap_of_these_bands_eV": 1.1}, "ground_state": {"method": "r²SCAN+rVV10", "program": "dft", "energy_above_hull_meV_per_atom": 1, "magnetic_order": "none"}, "notes_on_the_results": {"notes": ["The undoped crystal's own electrons and holes change the coefficient by 10 μV/K or more up to 10¹⁸ per cm³ at 900 K, and the second set's often at heavier doping and lower temperature too. Those values hang on the gap, and on giving electrons and holes the same relaxation time. r²SCAN usually makes a gap too narrow. HSE06 gives these bands a gap of 1.46 eV.", "The bands have a gap of 1.10 eV, against a gap of 1.19 eV without spin–orbit coupling.", "Within 0.3 eV of their top, the valence bands have maxima at R (one valley, shared by 2 bands), at R (one valley, 0.25 eV lower) and at Γ (one valley, 0.28 eV lower). Valleys with a barrier of under 15 meV between them count as one.", "The undoped values hang on the gap, and the coefficient above all on the assumption that electrons and holes have the same relaxation time. At 600 K they hold only for a perfect crystal, since a real one's defects can outnumber so few carriers. At 600 K the coefficient can be tens of μV/K off, since the sums count no state over 18 kT from the Fermi level. At 300 K the gap is too wide for the sums to give them.", "The highest power factor is sought among the dopings of 10¹⁷ to 10²¹ per cm³ that give the coefficient the carriers' own sign, and leave the Fermi level within 0.5 eV of the gap. At 300, 600 and 900 K it is still rising at one of those limits. At 300 and 600 K its coefficient is under 100 μV/K in size, so the carriers' own conduction of heat would leave a poor thermoelectric."]}, "run_times": {"this_property": ["r²SCAN single point, 2 runs (8 atoms): 8 s (54 k-points) and 11 s (256 k-points) on 4 vCPUs (AMD EPYC).", "r²SCAN single point with band energies, 2 runs (8 atoms, 54 k-points): 11 s (bands at 14 k-points) and 13 s (bands at 19 k-points) on 4 vCPUs (AMD EPYC).", "r²SCAN+SOC single point with band energies, 3 runs (8 atoms, 54 k-points): from 13 s (bands at 44 k-points) to 61 s (bands at 91 k-points) on 16 vCPUs, summing to 90 s.", "r²SCAN+SOC single point with band energies (8 atoms, 54 k-points, bands at 8 k-points): 15 s on 4 vCPUs (AMD EPYC).", "BoltzTraP2, band interpolation and Boltzmann transport (8 atoms, 18 bands, 126 irreducible k-points): 10 s on 4 vCPUs (AMD EPYC).", "BoltzTraP2, band interpolation and search for valleys (8 atoms, 18 bands, 126 irreducible k-points): 8 s on 4 vCPUs (AMD EPYC).", "Together these used 29 vCPU-minutes."]}}